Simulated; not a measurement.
{"formula": "Ir2CoGa", "space_group": "P4/mmm", "property": "orbital make-up of the electronic states", "method": {"name": "r²SCAN, with Löwdin's projections of the states", "program": "our DFT code", "known_error": "In our tests on 61 crystals, our DFT code and VASP agreed within 0.05 eV on a centre and 1 point on a share nine times in ten, but another choice of orbitals often changes a share by 10 to 60% of itself, and typically moves a centre by 0.1 eV, or by 0.3 for an early metal's d and 0.7 for a metal's p."}, "notes": ["Our DFT code projects the states on free atoms' orbitals, made orthogonal by Löwdin's method, and our own script averages over energy, so counts and shares are approximate.", "A shell's centre is the mean energy of the middle 80% of its filled states, over all its element's atoms, and its marks are the means around their 10% and 90% points. Its count includes its share of the bonds, so a formally empty shell has one too.", "Energies are from the Fermi level, and states are counted down to −12 eV, or −17 for Ga 4s and Ga 4p. A shell may have gaps between its marks, so its centre is a mean and needn't be a level. Weight in a distant band can pull a mark far out, and the centre too.", "Densities of states are of both spins, and are converged to about 5%, except beside narrow peaks and in dips. Those at the Fermi level are averaged over about 0.1 eV, so beside a steep edge they take in its tail.", "The rest of the states lies in shells that aren't named, such as most elements' outer s, or in no orbital, as between the atoms. Most metals' empty p shells aren't projected on, so their neighbours' counts and shares take in part of that weight.", "These states are calculated without spin–orbit coupling, which would split Ir 5d.", "The remaining notes are on the crystal's structure and ground state.", "r²SCAN puts the magnetic metals Cr, Fe and Co too low in energy beside many of their compounds, so one that has been made can seem unstable, most of all where that element is among its competing phases.", "r²SCAN can give a metal moments that are too large, or that the real one lacks, and can choose the wrong order."], "caution": "The crystal's structure or ground state is in some doubt; see the notes after the results.", "values": {"filled_shells": {"Ir 5d": {"electrons_per_atom": 8.1, "centre_eV": -3.3, "lower_mark_eV": -5.9, "upper_mark_eV": -1.1}, "Co 3d": {"electrons_per_atom": 7.5, "centre_eV": -2.94, "lower_mark_eV": -5.3, "upper_mark_eV": -0.6}, "Ga 4s": {"electrons_per_atom": 1.0, "centre_eV": -8.35, "lower_mark_eV": -11.0, "upper_mark_eV": -3.9}, "Ga 4p": {"electrons_per_atom": 2.3, "centre_eV": -5.17, "lower_mark_eV": -9.1, "upper_mark_eV": -1.7}}, "states_at_the_fermi_level_per_eV_per_atom": 0.69, "mean_states_per_eV_per_atom_in_ranges_from_the_fermi_level": {"−1.5 to 0 eV": 0.82, "−0.3 to 0 eV": 0.55, "0 to 0.3 eV": 0.63, "0 to 1.5 eV": 0.68}, "shares_at_the_fermi_level_percent": {"Co 3d": 64, "Ir 5d": 29, "Ga 4p": 3, "Ga 4s": 1, "the rest": 4}, "states_at_the_fermi_level_per_eV_per_atom_of_its_element": {"Ir 5d": 0.39, "Co 3d": 1.75, "Ga 4s": 0.029, "Ga 4p": 0.069}}, "structure": {"cell": {"a": 2.987, "c": 6.005}, "sites": [["Ir", "2g", 0, 0, 0.2498], ["Co", "1c", 0.5, 0.5, 0], ["Ga", "1d", 0.5, 0.5, 0.5]], "relaxed_in": "r²SCAN", "starting_structure": "a calculated one from the Alexandria database"}, "ground_state": {"method": "r²SCAN", "program": "our DFT code", "energy_above_hull_meV_per_atom": 74, "magnetic_order": "ferromagnetic"}, "notes_on_the_results": {"notes": ["Within 1.5 eV of the Fermi level the density of states, per eV and atom and averaged over about 0.1 eV, is highest (1.18) at −0.85 eV. Within 1.5 eV of the Fermi level it is lowest (0.39) at +0.35 eV.", "The remaining notes are on the crystal's structure and ground state.", "The crystal's relaxation moved far from the starting structure.", "Another structure of this formula, one built by analogy with a form of Ir₂FeGa, in space group Fm-3m, lies 41 meV per atom below the crystal."]}, "run_times": {"this_property": ["Our DFT code, r²SCAN single point with density of states (4 atoms, 864 k-points, 5,324-point k-mesh for the density of states, spin-polarised): 76 s on 4 vCPUs (Intel Xeon)."]}}